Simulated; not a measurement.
{"formula": "ScCoIr2Ga4", "space_group": "R-3m", "property": "Bader charges", "method": {"name": "r²SCAN, with Bader's analysis of the density", "program": "our DFT code", "known_error": "In our tests on over 100 crystals, our DFT code's and VASP's mean charges of an element differed by 0.01 e in the median, and by about 0.3 e at most, in perchlorates, where our DFT code's match a calculation with all the electrons."}, "notes": ["Sites are numbered by element in the order of the structure's list, and are given only where an element's atoms differ by 0.05 e or more.", "A Bader charge is not an oxidation state: in a salt it's usually smaller, and in an alloy it also counts how the atoms share the space.", "Our own script averages the atoms' charges, and gives any maximum of the density on a bond between two like atoms of a non-metal or metalloid to those atoms.", "Electrons between the atoms, as in an electride, count as an atom's unless the density has a maximum there.", "The values leave out spin–orbit coupling.", "The remaining notes are on the crystal's structure and ground state.", "r²SCAN puts the magnetic metals Cr, Fe and Co too low in energy beside many of their compounds, so one that has been made can seem unstable, most of all where that element is among its competing phases.", "r²SCAN can give a metal moments that are too large, or that the real one lacks, and can choose the wrong order."], "caution": "The crystal's structure or ground state is in some doubt; see the notes after the results.", "values": {"mean_charges_e": {"Sc": 1.58, "Co": 0.03, "Ir": -1.47, "Ga": 0.33}, "charges_of_unlike_sites_e": {"Ga1": 0.55, "Ga2": 0.12}, "mean_basin_volumes_Å3": {"Sc": 11.2, "Co": 11.5, "Ir": 22.1, "Ga": 13.1}}, "structure": {"cell": {"a": 4.177, "c": 23.696}, "sites": [["Sc", "3a", 0, 0, 0], ["Co", "3b", 0, 0, 0.5], ["Ir", "6c", 0, 0, 0.2438], ["Ga", "6c", 0, 0, 0.133], ["Ga", "6c", 0, 0, 0.3943]], "relaxed_in": "r²SCAN", "starting_structure": "a calculated one from the Alexandria database"}, "ground_state": {"method": "r²SCAN", "program": "our DFT code", "energy_above_hull_meV_per_atom": 104, "magnetic_order": "antiferromagnetic"}, "notes_on_the_results": {"notes": ["The remaining notes are on the crystal's structure and ground state.", "In its magnetic order, a distortion strains the crystal by up to 0.7%, which is averaged out in the structure that is given."]}, "run_times": {"this_property": ["Our DFT code, r²SCAN single point with Bader charges (16 atoms, 360 k-points, spin-polarised): 76 s on 16 vCPUs (AMD EPYC)."]}}